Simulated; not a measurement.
{"formula": "Y3RhC4", "space_group": "Immm", "property": "relaxed structure and formation energy", "method": {"name": "r²SCAN", "program": "dft", "known_error": "On alloys and other crystals with few anions or none in our tests, it missed measured formation enthalpies by 0.05 eV per atom and volumes by 1.5% on average. Its competing phases and elements may have used any of our builds. Put on one zero, their energies agreed within 0.13 meV per atom in nine of ten, but about one magnetic run in fifty ended in another state."}, "notes": ["A learned potential took the relaxation's first steps, and DFT finished it. No distortion of lower symmetry was looked for, except any that an order of spins or orbitals brings, so the crystal may be unstable against one.", "The hull is built from a list of measured and predicted phases of these elements, in the same method. Most of those were relaxed by a learned potential and then loosely by DFT, which in a few left the potential's cell as it was.", "In our tests the cohesive energies of 22 transition metals missed by 0.4 eV per atom on average, and a compound carries its elements' errors in proportion.", "The states at the Fermi level are averaged over about 0.1 eV.", "A label such as Y1 counts that element's sites, in the structure's order.", "The formation energy is relative to hcp Y (ferromagnetic in r²SCAN, unlike the real metal; the moments lower that metal by about 40 meV per Y atom), fcc Rh and graphite.", "Our list of phases has no other structure of this formula, so none was compared."], "values": {"formation_energy_eV_per_atom": -0.448, "energy_above_hull_meV_per_atom": 83, "cohesive_energy_eV_per_atom": 6.48, "band_gap_eV": 0.0, "states_at_fermi_level_per_eV_per_atom": 0.42, "unenhanced_sommerfeld_coefficient_mJ_per_K2_per_mol_of_atoms": 1.0, "density_g_per_cm3": 6.22, "volume_Å3_per_atom": 13.94, "magnetic_order": "none", "dimensions_of_bonding": 3, "is_polar": false, "nearest_neighbours_Å": {"C–C": 1.44, "Rh–C": 2.28, "Y–C": 2.55}, "neighbours": {"Y1": "8 C at 2.57 Å, 4 Rh at 2.96 Å and 4 Y at 3.34 Å", "Y2": "6 C (2 at 2.55 and 4 at 2.57 Å), 2 Rh at 3.05 Å and 6 Y (2 at 3.34 and 4 at 3.40 Å)", "Rh": "4 C at 2.28 Å and 8 Y (4 at 2.96 and 4 at 3.05 Å)", "C": "1 C at 1.44 Å, 1 Rh at 2.28 Å (C–C–Rh 134°) and 5 Y (1 at 2.55 and 4 at 2.57 Å)"}, "shortest_distances_of_other_pairs_Å": {"Rh–Rh": 3.72}, "lowest_mixture_of_other_formulas": [{"formula": "Y4C7", "space_group": "P2_1/c", "share_of_atoms": 0.786, "formation_energy_eV_per_atom": -0.451, "structure_is_from": "the Materials Project"}, {"formula": "YRh", "space_group": "Pm-3m", "share_of_atoms": 0.107, "formation_energy_eV_per_atom": -0.874, "structure_is_from": "the Materials Project"}, {"formula": "YRh2", "space_group": "Fd-3m", "share_of_atoms": 0.107, "formation_energy_eV_per_atom": -0.774, "structure_is_from": "the Materials Project"}], "energy_above_that_mixture_meV_per_atom": 83}, "structure": {"cell": {"a": 3.715, "b": 4.62, "c": 12.998}, "sites": [["Y", "2a", 0, 0, 0], ["Y", "4j", 0.5, 0, 0.3139], ["Rh", "2c", 0.5, 0.5, 0], ["C", "8l", 0, 0.3437, 0.3746]], "relaxed_in": "r²SCAN", "before_relaxation": {"source": "a guess, made by putting other elements into a known structure and scaling its cell", "space_group": "Immm", "cell": {"a": 3.667, "b": 4.722, "c": 12.952}, "sites": [["Y", "2a", 0, 0, 0], ["Y", "4j", 0.5, 0, 0.312], ["Rh", "2c", 0.5, 0.5, 0], ["C", "8l", 0, 0.3336, 0.3752]]}}, "notes_on_the_results": {"notes": ["Through its 8 C, Y1 shares faces with 2 Y, edges with 8 Y and 4 Rh, and corners with 8 Y. Through its 6 C, Y2 shares edges with 10 Y and 2 Rh, and corners with 4 Y (Y–C–Y 153°) and 2 Rh. Through its 4 C, Rh shares edges with 8 Y, and corners with 4 Y.", "The relaxed crystal is itself among the listed phases, one built by analogy.", "No lower state came from starting with parallel spins."]}, "run_times": {"relaxation_and_ground_state": ["The learned potential PET-MAD, first guess at the structure, which DFT may not use (8 atoms): 14 s on 4 vCPUs (AMD EPYC).", "r²SCAN single point, 5 runs (8 atoms): from 6 s (288 k-points, light settings) to 16 s (784 k-points) on 4 vCPUs (AMD EPYC), summing to 52 s.", "r²SCAN relaxation, 2 runs (8 atoms): 9 s (784 k-points, 5 steps) and 10 s (320 k-points, 6 steps) on 16 vCPUs (AMD EPYC).", "r²SCAN single point with band energies (8 atoms, 405 k-points, bands at 340 k-points): 8 s on 16 vCPUs (AMD EPYC).", "Together these used 12 vCPU-minutes."]}}